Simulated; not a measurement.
{"formula": "AgCuO2", "space_group": "C2/m", "property": "point defect", "of": {"defect": "Cu vacancy"}, "method": {"name": "HSE06 supercell at one k-point, with the atoms held where r²SCAN left them after a search in PBEsol, and corrected for its size", "program": "VASP 6.6.1, with our DFT code for the band gap and the permittivities, and pydefect 0.10.1 for the correction", "known_error": "This sort of defect wasn't checked systematically, but donors' levels deeper than 0.1 eV were 0.3 eV from measured ones on average, and anion vacancies' 0.5 eV; those tests had no host whose gap r²SCAN closes."}, "notes": ["Charges from +1 to −3 were calculated, in a supercell of 80 atoms whose images lie 10.2 Å apart. There, at one mean-value k-point, away from Γ, VASP relaxed 26 defect structures with PBEsol, and then, with r²SCAN, the best at each charge that the defect held. A relaxation stops, often at its first step in the second functional, once it is predicted to gain under 4 meV more in the first or 8 meV in the second, and that gain is counted. One that runs out of steps may have up to 50 meV left. The size correction (after Kumagai and Oba) uses a static permittivity of 6 to 22 by axis, from our DFT code's perturbation theory with r²SCAN. That functional gives this crystal next to no gap, so the permittivity is a rough one, from a coarse k-mesh that avoids the points of high symmetry, and with the response to a field in HSE06.", "At the higher charges, the vacancy's holes can bond the anions around it in many ways. So further starting structures brought those anions together, or moved one towards the empty site. The most promising new structures, if any, were also relaxed in r²SCAN, and count where it finds them clearly lower. A still lower one isn't ruled out.", "The remaining notes are on the crystal's structure and ground state.", "A real form can lie above another if it is made at high pressure or temperature. DFT can also misrank two forms, as r²SCAN puts rutile above anatase, and hcp Co above bcc.", "r²SCAN binds monovalent Cu in oxides too weakly against divalent Cu and the metal, by about 0.1 eV for each Cu atom in our test against measurement. So it makes Cu₂O unstable against CuO and Cu, though the real one is stable."], "caution": "Some of these results are doubtful; see the notes after them.", "structure": {"cell": {"a": 6.18, "b": 2.781, "c": 5.909, "beta": 108.84}, "sites": [["Ag", "2a", 0, 0, 0], ["Cu", "2d", 0, 0.5, 0.5], ["O", "4i", 0.1324, 0, 0.7047]], "relaxed_in": "r²SCAN", "starting_structure": "a measured one from the Crystallography Open Database"}, "values": {"host_band_gap_eV": 0.89, "stable_charges": [1, -1], "transition_levels": [{"charges": "+1/-1", "above_valence_band_eV": 0.67, "below_conduction_band_eV": 0.22}]}, "ground_state": {"method": "r²SCAN", "program": "our DFT code", "energy_above_hull_meV_per_atom": 28, "magnetic_order": "none"}, "notes_on_the_results": {"notes": ["VASP then ran HSE06 on four of the defect's structures and on the perfect cell, with the atoms held. Those are the states that were stable in r²SCAN or might become so, and the hybrid hasn't tested any other charge. The valence-band top is the perfect cell's highest level, moved by r²SCAN's step from its k-point to the true top, and the gap of 0.9 eV is HSE06's by our DFT code.", "As the Fermi level rises through the gap, the defect's charge goes from +1 to −1. (+1/−1) lies 0.67 eV above the valence-band top and 0.22 eV below the conduction-band bottom. It takes more than one electron at once (negative U), and there the charge 0 lies 0.15 eV higher by a hydrogen-like estimate.", "Counting from the valence-band top, the study from r²SCAN's energies, in the same gap, has (+1/−1) at 0.41 eV.", "At a charge of −1, its 4 nearest O (at first 1.85 Å away) move by up to 0.2 Å outwards and 0.4 Å inwards, and two O have formed a bond of 1.46 Å. At a charge of +1, its 4 nearest O (at first 1.85 Å away) move about 0.4 Å inwards, and 4 atoms have between them formed 2 O–O bonds of 1.47 Å.", "At a charge of −1, HSE06 leaves a force of 1.1 eV/Å, net of any in the perfect cell, on an atom, so that state might gain up to some tenths of an eV by relaxing.", "In r²SCAN the crystal's bands meet or nearly do, so its step to the valence-band top is rough.", "The remaining notes are on the crystal's structure and ground state.", "The crystal lies 28 meV per atom above another structure of this formula, in space group P6_3/mmc.", "The ground state's bands, in r²SCAN, touch or overlap only slightly, and that functional can close a real gap."]}, "run_times": {"this_property": ["Our DFT code, r²SCAN single point (4 atoms, 192 k-points): 5 s on 4 vCPUs (AMD EPYC).", "Our DFT code, r²SCAN single point (4 atoms, 4,608 k-points): 12 s on 16 vCPUs (AMD EPYC).", "Our DFT code, HSE06 single point with band energies (4 atoms, 300 k-points, bands at 6 k-points): 68 s on 16 vCPUs (AMD EPYC).", "Our DFT code, HSE06 single point (4 atoms, 300 k-points): 33 s on 16 vCPUs (AMD EPYC).", "Our DFT code, r²SCAN single point with band energies (4 atoms, 432 k-points, bands at 4 k-points): 7 s on 4 vCPUs (AMD EPYC).", "Our DFT code, r²SCAN DFPT permittivity and Born charges with their ground state, stopped by an error (4 atoms, 192 k-points): 45 s on 16 vCPUs (AMD EPYC).", "Our DFT code, HSE06 DFPT permittivity and Born charges with their ground state (4 atoms, 192 k-points): 8.1 min on 16 vCPUs (AMD EPYC).", "Our DFT code, r²SCAN DFPT Γ-point phonons with their ground state (4 atoms, 192 k-points): 5.2 min on 4 vCPUs (AMD EPYC).", "pydefect, finite-size charge corrections, 29 runs: 2 to 5 s each on 4 vCPUs (Intel Xeon), summing to 72 s.", "Its runs, timed or not, include those on the perfect crystal, and the semilocal search for the defect's structures."]}}